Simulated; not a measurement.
{"property": "migration barrier of a dopant or an impurity", "host": "Si", "host_structure": "diamond-cubic", "guest": "Pd", "defect": "interstitial Pd", "charge": 0, "unpaired_electrons": 0, "choice_of_charge": "A rough first look in r²SCAN tried the charges +2, +1 and 0, and set aside +2 and +1, for which it had no lowest form that held its carriers. This one was taken as the only one left. It needn't be the stable one at a given Fermi level.", "definition": "The highest point of the lowest path that was found on which the guest can travel without end in at least one direction, counted from the defect's lowest form (a form is a relaxed local minimum), at a fixed charge and spin. As for diffusion in equilibrium, the path needn't pass through that form, though a guest that starts there has to get out of it first. The guest may take a host atom's site while that atom stays beside it (within 3.3 Å for the lowest form, unless the path has a lower one, and about 4.7 Å on the way, or 0.3 Å more in the larger cell). It leaves out the energy to form the defect, and any trapping at others.", "method": "Plane-wave PAW DFT in our DFT code, on the host's r²SCAN lattice, with the supercell fixed and all atoms free. Forms were relaxed from many starts and joined by climbing-image elastic bands, in r²SCAN at 420 eV, in 64 sites with 2×2×2 k-points. The search then went on from its low forms and hops in 216 sites with one mean-value k-point. In all it took 32 relaxations and 9 bands in r²SCAN. r²SCAN's barrier is from single points on the deciding structures, at 520 eV with 2×2×2 k-points. HSE06's adds to each of those the change from r²SCAN to HSE06 in the 64-site cell, where both relaxed the forms and the bands. HSE06 had no search of its own. The barrier has no spin polarisation. Single points at 420 eV, with the searches' k-points, then tested the lowest form and the highest saddle against r²SCAN's triplet and, if that lay under 2.5 eV above, against a start with opposite spins. Warnings about magnetism can come from those. There is no zero-point, thermal, spin–orbit or added dispersion term.", "known_errors": "Against measured barriers of interstitials, r²SCAN missed 13 in covalent semiconductors, mostly silicon, by 0.11 eV on average (at worst 0.75 too low); 5 of H, Li and He in TiO₂, SnO₂ and In₂O₃ by 0.42 eV on average (at worst 1.15 too low); and 10 loosely measured ones, most in nitrides, by 0.43 eV on average (at worst 1.15 too low). HSE06 did about as well. None was of a halogen or in HfO₂, ZrO₂ or Al₂O₃, and a measured barrier can include trapping or be along a harder direction. The search can miss a lower form or path. A second one, with other random starts and twice the effort, moved 3 of 97 barriers by over 0.1 eV. VASP, on the same structures, came within 0.02 eV of 18 r²SCAN barriers of closed-shell defects in hosts with a gap, on average, and 0.11 at worst.", "migration_barrier_eV": {"r2SCAN": 0.16, "HSE06": 0.15}, "r2SCAN_barrier_is_for_travel": "in all three dimensions", "directions": {"about": "These are r²SCAN's as relaxed, and those by extent count from form A. Directions and planes are in the conventional cell, and stand for their equivalents, which together may span more dimensions than one path does. All but the lowest had a lighter search, and so are upper bounds.", "r2SCAN_barriers_by_extent_of_travel_eV": {"in all three dimensions": 0.15}}, "path": {"about": "Structures and energies here are r²SCAN's as relaxed, before the final single points, and energies count from form A. A letter stands for all of a form's copies by symmetry, and a hop may be taken either way. Up to five of the lowest forms are listed, with those on the path. Other atoms than those named may lie well off their sites.", "forms": {"A": {"r2SCAN_energy_eV": 0.0, "is": "Pd between the sites. Nearest to the guest are 4 Si at 2.44 to 2.46 Å and 6 Si at 2.72 to 2.77 Å."}}, "hops": [{"hop": 1, "between": ["A", "A"], "largest_moves": "Pd by 2.3 Å", "r2SCAN_energies_along_it_eV": [0.0, 0.03, 0.15, 0.08, 0.01, 0.0], "is_the_highest": true}], "a_sequence_of_hops_that_repeats": [1], "at_the_highest_saddle": "Nearest to the guest are 6 Si at 2.39 to 2.40 Å."}, "r2SCAN_as_relaxed_by_sites_in_the_supercell_eV": {"64": 0.15, "216": 0.15, "64, for the larger cell's form and saddle": 0.15}, "structures": {"about": "The cells are the host's r²SCAN ones. The atoms are those within 4.5 Å of the guest, in Å from it, as r²SCAN relaxed them. The saddle needn't lie beside the lowest form.", "space_group": "Fd-3m (227)", "conventional_cell_ang": [[5.444, 0.0, 0.0], [0.0, 5.444, 0.0], [0.0, 0.0, 5.444]], "supercell_ang": [[0.0, -16.332, 0.0], [-16.332, 0.0, 0.0], [0.0, 0.0, -16.332]], "lowest_form": ["Pd 0.00 0.00 0.00", "Si -1.42 1.40 -1.41", "Si 1.43 1.40 1.43", "Si 1.42 -1.44 -1.40", "Si -1.41 -1.44 1.43", "Si 0.00 2.72 0.01", "Si 0.00 -0.02 -2.73", "Si -2.74 -0.02 0.01", "Si 2.75 -0.02 0.01", "Si 0.01 -0.02 2.76", "Si 0.01 -2.77 0.01", "Si 1.37 4.06 -1.35"], "highest_saddle": ["Pd 0.00 0.00 0.00", "Si 0.72 2.16 -0.73", "Si -2.16 -0.72 -0.73", "Si 2.16 0.72 0.73", "Si -0.72 -2.16 0.73", "Si -0.73 0.73 -2.16", "Si 0.73 -0.73 2.16", "Si 2.02 -2.02 -2.01", "Si -2.02 2.02 2.02", "Si 3.43 -0.67 -0.67", "Si 0.67 -0.67 -3.43", "Si 0.67 -3.43 -0.67", "Si -0.67 3.43 0.67", "Si -3.43 0.67 0.67", "Si -0.67 0.67 3.44"]}, "warnings_in_any_run_including_those_set_aside": {"cutoff_below_recommended": "The cutoff of 420 eV is below the recommended 500 eV.", "lost_moment": "An atom or the cell lost its initial magnetic moment.", "no_starting_moments": "The calculation may have missed a lower-energy magnetic state."}, "run_times": ["a first look at one charge, with several r²SCAN relaxations side by side, in our DFT code (65 atoms): 279 s on 16 vCPUs (AMD EPYC).", "a stretch of the search, which is many r²SCAN relaxations and elastic bands, in our DFT code, 2 runs (65 to 217 atoms): 853 to 960 s each on 16 vCPUs (AMD EPYC).", "r²SCAN single point, in our DFT code, 2 runs (65 atoms): 32 s each on 16 vCPUs (AMD EPYC).", "r²SCAN single point, at the higher cutoff and on the finer mesh, in our DFT code, 2 runs (217 atoms): 156 to 159 s each on 16 vCPUs (AMD EPYC).", "relaxations in r²SCAN and then in HSE06, in our DFT code (65 atoms): 107 s on 16 vCPUs (AMD EPYC).", "elastic bands in r²SCAN and then in HSE06, with their ends' relaxations, in our DFT code (65 atoms): 294 s on 16 vCPUs (AMD EPYC).", "HSE06 single point, in our DFT code (65 atoms): 78 s on 16 vCPUs (AMD EPYC).", "r²SCAN single points that test a closed shell against spin-polarised states, in our DFT code (217 atoms): 386 s on 16 vCPUs (AMD EPYC).", "r²SCAN and HSE06 single points that test a closed shell against spin-polarised states, in our DFT code, 2 runs (65 atoms): 498 to 561 s each on 16 vCPUs (AMD EPYC)."]}